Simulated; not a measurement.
{"formula": "Li2SrTa2O7", "space_group": "I4/mmm", "property": "electric field gradients and quadrupole couplings", "method": {"name": "r²SCAN", "program": "dft", "known_error": "In our tests on 74 crystals, 83 quadrupole couplings of various elements lay typically 10% from the measured ones, and within 25% four times in five, though small ones can be far off."}, "notes": ["The gradients are for atoms at rest. Vzz is the tensor's principal value of largest size. A coupling is the size of eQVzz/h, for the isotope's tabulated quadrupole moment Q (Stone, IAEA, INDC(NDS)-0833, 2021). A site's number counts its element's sites in the structure's order.", "Spin–orbit coupling is left out, which can move the gradients at and beside Ta. In our tests it moved some heavy elements' by next to nothing, and Bi's in Bi₂Se₃ by over half.", "The remaining notes are on the crystal's structure and ground state.", "The gap in r²SCAN is typically 20 to 30% too narrow, by our tests."], "structure": {"cell": {"a": 3.948, "c": 18.17}, "sites": [["Li", "4d", 0, 0.5, 0.25], ["Sr", "2a", 0, 0, 0], ["Ta", "4e", 0, 0, 0.3846], ["O", "2b", 0, 0, 0.5], ["O", "4e", 0, 0, 0.2816], ["O", "8g", 0, 0.5, 0.1047]], "relaxed_in": "r²SCAN", "starting_structure": "a calculated one from the Materials Project"}, "values": {"sites": {"Li": {"Vzz_1e21_V_per_m2": 0.23, "asymmetry": 0.0, "Vzz_axis": "along c", "isotope": "7Li", "quadrupole_coupling_size_MHz": 0.226, "highest_NQR_line_MHz": 0.113}, "Sr": {"Vzz_1e21_V_per_m2": 0.33, "asymmetry": 0.0, "isotope": "87Sr", "quadrupole_coupling_size_MHz": 2.47, "highest_NQR_line_MHz": 0.411}, "Ta": {"Vzz_1e21_V_per_m2": -10.7, "asymmetry": 0.0, "isotope": "181Ta", "quadrupole_coupling_size_MHz": 818, "highest_NQR_line_MHz": 175}, "O1": {"Vzz_1e21_V_per_m2": 1.88, "asymmetry": 0.0, "isotope": "17O", "quadrupole_coupling_size_MHz": 1.16, "highest_NQR_line_MHz": 0.349}, "O2": {"Vzz_1e21_V_per_m2": -2.12, "asymmetry": 0.0, "isotope": "17O", "quadrupole_coupling_size_MHz": 1.31, "highest_NQR_line_MHz": 0.393}, "O3": {"Vzz_1e21_V_per_m2": 2.24, "asymmetry": 0.42, "isotope": "17O", "quadrupole_coupling_size_MHz": 1.39, "highest_NQR_line_MHz": 0.403}}}, "ground_state": {"method": "r²SCAN", "program": "dft", "energy_above_hull_meV_per_atom": 0, "magnetic_order": "none"}, "run_times": {"this_property": ["r²SCAN single point with electric field gradients (12 atoms, 256 k-points): 8 s on 4 vCPUs (AMD EPYC)."]}}